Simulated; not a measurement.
{"formula": "Na3Sc3ZrSe8", "space_group": "R-3m", "property": "spin–orbit splittings at the band edges", "method": {"name": "r²SCAN with spin–orbit coupling", "program": "dft", "known_error": "In our tests on 11 semiconductors with no atom heavier than tellurium, r²SCAN's split-off energies were typically 5% under the measured ones (in Carrier and Wei, arXiv:cond-mat/0403409), while its gaps are usually too narrow, and its spin splittings have had only one test against measurement (Sakano et al., arXiv:1205.3005)."}, "notes": ["The bands, and so the gap, were made self-consistent with spin–orbit coupling, with no atom moved.", "The crystal has an inversion, which with time reversal keeps every level twofold, so no band's spins are split.", "The remaining notes are on the crystal's structure and ground state.", "The gap in r²SCAN is typically 20 to 30% too narrow, by our tests."], "caution": "Some of these results are doubtful; see the notes after them.", "values": {"r²SCAN_gap_without_the_coupling_eV": 1.35, "r²SCAN_gap_with_the_coupling_eV": 1.2, "valence_top_at": "Γ", "conduction_bottom_at": "Γ", "valence_spin_splitting_meV": 0, "valence_spin_splitting_coefficient_α_eV_Å": 0, "conduction_spin_splitting_meV": 0, "conduction_spin_splitting_coefficient_α_eV_Å": 0}, "structure": {"cell": {"a": 7.792, "c": 20.87}, "sites": [["Na", "9d", 0.5, 0, 0.5], ["Sc", "9e", 0.5, 0, 0], ["Zr", "3a", 0, 0, 0], ["Se", "6c", 0, 0, 0.2603], ["Se", "18h", 0.1669, 0.8331, 0.5938]], "relaxed_in": "r²SCAN", "starting_structure": "a calculated one from the Alexandria database"}, "ground_state": {"method": "r²SCAN", "program": "dft", "energy_above_hull_meV_per_atom": 0, "magnetic_order": "none"}, "notes_on_the_results": {"notes": ["Without the coupling, the valence edge at Γ has three levels within 475 meV. With it, the second pair of levels there lies 202 meV lower than the first, and the third 714 meV lower. The closest fit to one threefold level has a split-off energy of 426 meV. That doesn't count as a value, since levels so far apart may be unrelated, and fit by chance.", "Without the coupling, the conduction edge at Γ has three levels within 45 meV. With it, the second pair of levels there lies 45 meV higher than the first, and the third 59 meV higher. The closest fit to one threefold level has a split-off energy of 29 meV. That doesn't count as a value, since unrelated levels can fit so small an energy by chance."]}, "run_times": {"this_property": ["r²SCAN+SOC single point with band energies (15 atoms, 3×3×3 k-mesh, with a search for the band edges over many further k-points): 7 s on 16 vCPUs (AMD EPYC)."]}}